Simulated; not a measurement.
{"formula": "RhF3", "space_group": "Fd-3m", "property": "large polarons", "method": {"name": "r²SCAN, by Fröhlich's model and Feynman's solution of it, from the band masses, the Born charges and the vibrations at Γ", "program": "dft", "known_error": "In our tests on six simple semiconductors and halides, the electrons' coupling lay within 20% of the value that follows from measurements in five (listed by Devreese, arXiv:cond-mat/0004497) and was half of it in CuCl (whose measured phonon we took from memory), and holes, edges of d or f bands and compounds of Pb, Bi or Po weren't tested."}, "notes": ["Masses are in electron masses, at the polar phonons' energy from each band edge, and α is the Fröhlich coupling. The model leaves out short-range forces, which can trap a carrier whatever its α.", "The remaining notes are on the crystal's structure and ground state.", "In our tests on compounds of Rh, Ir, Pd, Pt or Au with oxygen or a halogen, the gap in r²SCAN was typically 30 to 50% narrower than HSE06's, which may itself be too wide."], "caution": "Some of these results are doubtful; see the notes after them.", "values": {"electron_frohlich_coupling": 1.36, "electron_polaron_binding_meV": 95, "electron_polaron_mass_m_e": 4.2, "hole_frohlich_coupling": 1.75, "hole_polaron_binding_meV": 122, "hole_polaron_mass_m_e": 8.3, "mean_longitudinal_polar_phonon_meV": 68}, "structure": {"origin_choice": 2, "cell": {"a": 10.27}, "sites": [["Rh", "16c", 0, 0, 0], ["F", "48f", 0.3261, 0.125, 0.125]], "relaxed_in": "r²SCAN", "starting_structure": "a calculated one from the Open Quantum Materials Database"}, "ground_state": {"method": "r²SCAN", "program": "dft", "energy_above_hull_meV_per_atom": 31, "magnetic_order": "none"}, "notes_on_the_results": {"notes": ["ε∞ is 3.71 and ε₀ is 4.63, and 1/ε∞ − 1/ε₀, as a mean over directions, is 0.0535. The longitudinal polar modes that screen most lie between 30 and 76 meV.", "Electrons, at Γ: the conductivity mass is 3.3, and α uses ⟨√m⟩² = 3.2, over 2 bands. Summed over the polar modes, α is 1.36, and with a mean phonon of 68 meV the length √(ħ/2mω) is 4.2 Å. The polaron is bound by 94.6 meV, and its mass is 4.2. So heavy a carrier, with so short a length, may really be a small polaron, which this model doesn't describe.", "Holes, at L: the conductivity mass is 5.3, and α uses ⟨√m⟩² = 5.3. Summed over the polar modes, α is 1.75, and with a mean phonon of 68 meV the length √(ħ/2mω) is 3.3 Å. The polaron is bound by 122 meV, and its mass is 8.3. With the band's anisotropy, the coupling adds to the polaron's mass, to first order, as α = 2.33 would in a round band. By direction and band, the masses run from about 2.5 to 23 or more, so one mass stands for them only roughly. So heavy a carrier, with so short a length, may really be a small polaron, which this model doesn't describe. Many carriers would lie further from the edge than the band was followed, so the conductivity mass and the polaron's mass are rough. At Γ the valence bands are within 0.02 eV of this edge, which a parabola with that conductivity mass wouldn't be, so the holes' values are rough.", "Each band within 0.12 eV of an edge is calculated out to 0.4 Å⁻¹ from it, and interpolated smoothly between the calculated directions. The conductivity mass is from the carriers' mean squared speed in those bands, by Boltzmann's weights. Their kT is set to two fifths of the phonons' energy, so that a parabolic band's current would be carried at that energy.", "For the coupling and the range of masses, a band is taken as a parabola in each direction, which understates α and the polaron's mass where it flattens further out. Where it doesn't reach the phonons' energy, the parabola is fitted where it comes nearest to that, and is rough. In the coupling, a split-off band counts by its Boltzmann factor at 300 K, or is left out if it's over 0.04 eV away and flat in some direction. A polaron's mass is the conductivity mass times the factor that Feynman's whole solution gives for the ellipsoid that best fits its band.", "With so narrow a calculated gap, ε∞ and a light band's mass can be far off, and the polarons' values with them.", "The remaining notes are on the crystal's structure and ground state.", "The crystal lies 31 meV per atom above another structure of this formula, a measured one (COD 2310599) in space group R-3c."]}, "run_times": {"this_property": ["r²SCAN DFPT Γ-point phonons, permittivity and Born charges with their ground state (16 atoms, 5×5×5 k-mesh, further k-points of its own for the field's response): 77 s on 16 vCPUs (Intel Xeon).", "r²SCAN single point with band energies, 2 runs (16 atoms, 4×4×4 k-mesh): 23 s (bands at 35 k-points) and 29 s (bands at 49 k-points) on 4 vCPUs (Intel Xeon).", "Together these used 24 vCPU-minutes."]}}